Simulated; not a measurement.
{"material": "amorphous SiO₂/largely crystalline HfO₂ with an oxide layer of 75% B and 25% Ce", "family": "dipole layers between amorphous silica and largely crystalline hafnia", "design": {"dopant": "B", "codopant": "Ce", "share": 25}, "added_cations_1e14_per_cm2": {"B": 5.44, "Ce": 1.81}, "method": "Learned potentials made this structure. NEP89 quenched the two films, and PET-MAD relaxed them, and then, with every mass set to 25 u, melted the middle of the stack at 5000 K, held it at 3200 K for 4.5 ps, cooled it to 1400 K in 9 ps and then to 100 K, and relaxed it. r²SCAN at 500 eV (PAW, Γ point, dipole correction) then relaxed it for up to 12 steps, towards 0.12 eV/Å. Atoms tagged 0 stayed where the potentials put them, and those tagged 2 moved as one body. The undoped stacks' and crystalline oxides' values were calculated beforehand in the DFT code, with the same PAW files. A threshold shift is the vacuum step of a blank, which is the same stack with a layer of HfO₂, less this stack's.", "check_against_measurements": "This method missed its check: for six elements, differences between mean shifts were 0.32 V off, where 0.25 was allowed and predicting no change gives 0.44. That supports a large change's direction, and not its size. The other quantities are unchecked. No measured shift was compared for B. No measured shift was compared for Ce.", "limits": "There is no silicon channel, gate metal or fixed charge, and the layer was put at the interface by hand. The potentials have no explicit long-range electrostatics. PET-MAD's energies favour large dipoles more than r²SCAN's do, so it probably exaggerates differences between layers. The slab's free faces can set its gap. The melt's height is fixed by an assumed volume for each oxide, which the added thickness mostly repeats.", "note": "This is one small glass. Its step scatters from glass to glass by 0.6 to 1.2 V, depending on the layer, so only the mean of many is a prediction. A state's shares are as the DFT code divides it among the atoms, and another division would give other shares.", "zero_of_the_shifts": "The blank only adds HfO₂ to HfO₂, which should shift nothing, yet its vacuum step lies 0.26 ± 0.05 V from that of the stack with no layer, for an unknown cause. So the zero of these shifts is unsure by about that much, and those from the blank were mostly more negative than the measured ones.", "threshold_shift_of_all_cells_V": {"mean": -0.508, "standard_error": 0.073, "cells": 122, "mean_from_the_stack_with_no_layer": -0.241}, "r2SCAN": {"vacuum_step_hafnia_less_silica_eV": -0.808, "slab_gap_eV": 0.622, "highest_filled_state_shares": {"O": 0.96, "Si": 0.0, "Hf": 0.04, "B": 0.0, "Ce": 0.0}, "lowest_empty_state_shares": {"O": 0.04, "Si": 0.0, "Hf": 0.0, "B": 0.0, "Ce": 0.96}, "threshold_shift_V": -0.487, "largest_force_left_eV_per_angstrom": 0.12, "dopants": {"B": {"effective_coordination_number": 2.94, "oxygen_bond_angstrom": 1.369, "share_of_its_oxygens_on_Si": 0.29, "share_of_its_oxygens_on_Hf": 0.59}, "Ce": {"effective_coordination_number": 4.81, "oxygen_bond_angstrom": 2.255, "share_of_its_oxygens_on_Si": 0.45, "share_of_its_oxygens_on_Hf": 0.55}}, "Si_O_Si_bridges": 42, "oxygens_on_one_Si": 12, "O_O_bonds": 0}, "structure_from_the_learned_potentials": {"cell_angstrom": [10.5, 10.5, 29.0], "elements": "O O Si O O O O Si O O O Si O O O Si O Si Si O O O O O O O Si O Si Si O O O Si O O Si O Si O Si O O O O Si O O Si O Si O O O O Si O O Si O O Si Si O O Si Si O Si Si O O O O Hf O O O O O O O O O Hf Hf O Hf Hf O O Hf O Hf O O O Hf O Hf Hf O O O O O O Hf Hf O O O Hf Hf O O Hf O Hf O O Hf O O O Hf O O O O Hf Hf O Hf O O O Hf O O O O Hf Hf O B O B O Ce O O O B O O B B O O O Ce B O O", "tags": "100010011000011001001011001001101010111110011001111100111000010011110011221211122212221211122112112121212221221112121211222212211112221121112121111111111111111111111", "positions_angstrom": [[6.361, 8.976, 9.996], [10.329, 9.98, 5.544], [3.38, 1.358, 6.247], [6.757, 5.049, 8.441], [0.979, 9.219, 9.877], [6.169, 8.656, 5.744], [4.841, 9.188, 7.926], [2.312, 8.738, 10.714], [3.211, 5.039, 12.098], [3.032, 5.545, 5.319], [8.821, 7.913, 5.62], [7.364, 7.682, 6.287], [7.902, 3.769, 6.472], [8.605, 7.598, 10.572], [3.224, 1.864, 10.503], [0.332, 0.782, 6.362], [10.494, 8.426, 7.652], [4.234, 2.036, 9.242], [10.331, 9.633, 8.741], [9.469, 2.91, 8.468], [9.331, 3.57, 10.951], [4.723, 3.605, 9.068], [5.122, 5.842, 10.504], [5.371, 0.877, 9.478], [10.488, 4.592, 6.764], [1.016, 7.548, 5.353], [10.358, 3.304, 9.726], [3.54, 8.05, 5.981], [9.413, 3.357, 6.907], [3.886, 6.377, 11.476], [7.574, 1.929, 14.787], [0.295, 0.471, 7.966], [0.676, 1.924, 9.896], [10.304, 8.426, 6.022], [2.762, 7.163, 10.584], [1.853, 0.997, 5.927], [0.613, 10.091, 13.128], [4.42, 7.22, 12.74], [1.724, 1.818, 11.093], [6.681, 3.714, 10.702], [6.842, 1.244, 13.506], [9.912, 2.078, 6.04], [6.963, 6.157, 5.984], [1.394, 3.232, 11.785], [0.808, 4.565, 9.245], [3.625, 4.202, 6.085], [1.872, 6.428, 7.484], [2.006, 8.962, 12.3], [7.79, 8.456, 9.407], [3.663, 9.531, 10.233], [5.816, 4.61, 9.691], [9.917, 9.1, 12.521], [3.558, 1.579, 7.854], [3.666, 2.724, 5.395], [7.775, 1.783, 12.229], [5.051, 9.768, 9.424], [1.245, 0.717, 12.124], [4.324, 0.111, 5.78], [2.386, 6.914, 6.001], [5.187, 4.408, 6.452], [7.48, 7.823, 7.887], [9.229, 7.674, 12.131], [4.714, 9.126, 6.325], [2.556, 3.998, 7.308], [7.916, 7.333, 13.045], [7.898, 3.33, 11.664], [2.25, 4.023, 12.865], [0.981, 4.689, 13.688], [6.7, 4.818, 6.83], [1.29, 4.928, 7.72], [5.332, 1.818, 13.217], [8.802, 9.731, 9.218], [6.421, 5.785, 23.617], [1.171, 8.539, 21.856], [8.027, 6.021, 19.627], [1.162, 5.812, 21.665], [3.299, 8.195, 16.212], [1.604, 6.899, 14.003], [2.794, 7.163, 19.759], [4.675, 8.541, 21.844], [4.673, 0.566, 21.66], [6.421, 0.535, 23.612], [9.025, 0.026, 17.697], [2.918, 5.787, 23.611], [9.923, 9.659, 22.154], [8.169, 1.822, 23.249], [3.004, 4.687, 19.985], [8.17, 7.071, 23.246], [1.387, 0.738, 19.516], [10.229, 1.922, 19.504], [9.814, 7.11, 19.749], [4.671, 1.824, 23.243], [4.669, 3.29, 21.854], [2.732, 8.586, 18.276], [3.492, 3.778, 16.16], [9.92, 8.224, 23.681], [3.208, 2.889, 13.542], [9.647, 3.373, 18.241], [6.418, 8.226, 23.668], [4.672, 6.308, 19.682], [4.67, 7.076, 23.238], [10.12, 0.7, 14.108], [6.418, 2.976, 23.678], [1.231, 10.136, 17.726], [1.166, 3.287, 21.853], [9.918, 5.782, 23.617], [8.177, 8.536, 21.856], [10.426, 0.004, 16.062], [9.916, 4.406, 22.146], [9.917, 2.974, 23.674], [4.758, 8.054, 18.352], [1.42, 9.714, 14.553], [1.032, 6.032, 19.55], [2.917, 4.407, 22.146], [2.754, 9.806, 19.913], [2.924, 8.226, 23.668], [2.963, 8.364, 14.137], [9.924, 0.534, 23.626], [2.945, 3.887, 18.1], [1.073, 4.564, 18.056], [2.918, 2.975, 23.674], [2.924, 9.659, 22.143], [8.176, 0.56, 21.668], [4.672, 5.811, 21.661], [10.009, 9.859, 19.969], [1.169, 1.823, 23.246], [2.925, 0.535, 23.61], [6.366, 4.898, 19.995], [1.064, 7.477, 18.04], [10.113, 2.32, 16.435], [5.038, 7.152, 16.578], [6.421, 4.408, 22.148], [8.167, 3.283, 21.854], [1.168, 7.073, 23.245], [8.575, 4.793, 15.44], [6.455, 7.426, 20.136], [8.168, 5.81, 21.665], [9.82, 8.601, 18.254], [4.412, 5.52, 17.866], [6.875, 9.779, 19.784], [1.166, 0.564, 21.665], [9.856, 8.693, 16.233], [6.427, 9.659, 22.143], [8.421, 0.769, 19.443], [10.276, 6.445, 12.486], [7.969, 5.364, 16.51], [7.845, 4.274, 12.976], [5.703, 9.367, 14.235], [7.932, 2.47, 18.611], [9.378, 2.942, 14.496], [5.95, 8.194, 14.98], [5.175, 3.808, 14.469], [9.766, 4.613, 19.978], [4.281, 4.476, 15.348], [2.578, 2.074, 18.728], [8.488, 5.162, 17.772], [0.754, 6.093, 13.402], [6.965, 8.482, 19.394], [4.385, 5.827, 15.171], [6.754, 10.142, 13.738], [7.817, 7.967, 18.419], [6.612, 6.021, 13.883], [4.573, 2.795, 13.737], [6.85, 6.109, 16.298], [4.431, 9.727, 14.024]]}, "structure_after_r2SCAN": {"cell_angstrom": [10.5, 10.5, 29.0], "elements": "O O Si O O O O Si O O O Si O O O Si O Si Si O O O O O O O Si O Si Si O O O Si O O Si O Si O Si O O O O Si O O Si O Si O O O O Si O O Si O O Si Si O O Si Si O Si Si O O O O Hf O O O O O O O O O Hf Hf O Hf Hf O O Hf O Hf O O O Hf O Hf Hf O O O O O O Hf Hf O O O Hf Hf O O Hf O Hf O O Hf O O O Hf O O O O Hf Hf O Hf O O O Hf O O O O Hf Hf O B O B O Ce O O O B O O B B O O O Ce B O O", "tags": "100010011000011001001011001001101010111110011001111100111000010011110011221211122212221211122112112121212221221112121211222212211112221121112121111111111111111111111", "positions_angstrom": [[6.375, 8.993, 9.989], [10.329, 9.98, 5.544], [3.38, 1.358, 6.247], [6.757, 5.049, 8.441], [0.973, 9.245, 9.876], [6.169, 8.656, 5.744], [4.841, 9.188, 7.926], [2.334, 8.808, 10.682], [3.215, 5.173, 12.042], [3.032, 5.545, 5.319], [8.821, 7.913, 5.62], [7.364, 7.682, 6.287], [7.902, 3.769, 6.472], [8.699, 7.698, 10.541], [3.271, 1.976, 10.5], [0.332, 0.782, 6.362], [10.494, 8.426, 7.652], [4.258, 2.046, 9.222], [10.331, 9.633, 8.741], [9.469, 2.91, 8.468], [9.352, 3.742, 10.916], [4.723, 3.605, 9.068], [5.119, 5.904, 10.418], [5.407, 0.902, 9.448], [10.488, 4.592, 6.764], [1.016, 7.548, 5.353], [10.354, 3.368, 9.704], [3.54, 8.05, 5.981], [9.413, 3.357, 6.907], [3.922, 6.479, 11.394], [7.671, 2.262, 14.807], [0.295, 0.471, 7.966], [0.694, 2.012, 9.914], [10.304, 8.426, 6.022], [2.796, 7.245, 10.505], [1.853, 0.997, 5.927], [0.701, 10.27, 13.102], [4.515, 7.333, 12.624], [1.779, 1.938, 11.076], [6.658, 3.789, 10.716], [6.937, 1.544, 13.553], [9.912, 2.078, 6.04], [6.963, 6.157, 5.984], [1.396, 3.31, 11.837], [0.814, 4.614, 9.245], [3.625, 4.202, 6.085], [1.872, 6.428, 7.484], [2.057, 9.004, 12.268], [7.803, 8.497, 9.38], [3.668, 9.624, 10.202], [5.795, 4.636, 9.665], [9.99, 9.318, 12.475], [3.558, 1.579, 7.854], [3.666, 2.724, 5.395], [7.867, 2.033, 12.273], [5.07, 9.796, 9.408], [1.416, 0.781, 12.067], [4.324, 0.111, 5.78], [2.386, 6.914, 6.001], [5.187, 4.408, 6.452], [7.48, 7.823, 7.887], [9.347, 7.875, 12.082], [4.714, 9.126, 6.325], [2.556, 3.998, 7.308], [8.024, 7.596, 12.987], [7.928, 3.545, 11.64], [2.276, 4.172, 12.84], [1.041, 4.89, 13.661], [6.7, 4.818, 6.83], [1.29, 4.928, 7.72], [5.412, 2.079, 13.292], [8.787, 9.786, 9.163], [6.746, 6.292, 23.504], [1.495, 9.046, 21.744], [8.335, 6.501, 19.515], [1.487, 6.318, 21.552], [3.537, 8.562, 16.132], [1.701, 7.073, 14.078], [3.108, 7.64, 19.655], [4.999, 9.048, 21.732], [4.998, 1.073, 21.547], [6.746, 1.042, 23.5], [9.309, 0.49, 17.606], [3.243, 6.294, 23.498], [10.248, 10.166, 22.041], [8.494, 2.329, 23.137], [3.318, 5.173, 19.871], [8.494, 7.578, 23.134], [1.675, 1.198, 19.414], [10.539, 2.419, 19.36], [10.116, 7.597, 19.683], [4.995, 2.331, 23.131], [4.994, 3.797, 21.742], [3.03, 9.057, 18.196], [3.6, 4.221, 16.037], [10.245, 8.731, 23.569], [3.252, 3.073, 13.55], [9.958, 3.866, 18.125], [6.743, 8.733, 23.556], [4.993, 6.774, 19.588], [4.995, 7.583, 23.126], [10.274, 0.967, 14.027], [6.743, 3.483, 23.565], [1.521, 10.591, 17.618], [1.491, 3.794, 21.741], [10.242, 6.289, 23.504], [8.501, 9.043, 21.744], [10.674, 0.39, 15.995], [10.24, 4.913, 22.034], [10.242, 3.481, 23.562], [5.067, 8.503, 18.24], [1.584, 9.94, 14.478], [1.341, 6.513, 19.449], [3.242, 4.914, 22.034], [3.07, 10.3, 19.795], [3.249, 8.733, 23.555], [3.082, 8.539, 14.08], [10.249, 1.041, 23.513], [3.23, 4.336, 18.02], [1.381, 5.031, 17.963], [3.243, 3.482, 23.561], [3.248, 10.166, 22.03], [8.501, 1.067, 21.556], [4.996, 6.318, 21.548], [10.327, 10.37, 19.859], [1.494, 2.33, 23.133], [3.25, 1.042, 23.498], [6.684, 5.386, 19.863], [1.355, 7.958, 17.969], [10.349, 2.765, 16.277], [5.273, 7.539, 16.516], [6.745, 4.914, 22.036], [8.492, 3.79, 21.741], [1.492, 7.58, 23.133], [8.789, 5.151, 15.295], [6.756, 7.919, 20.046], [8.493, 6.317, 21.552], [10.105, 9.059, 18.206], [4.725, 5.943, 17.756], [7.204, 10.262, 19.657], [1.491, 1.071, 21.552], [10.092, 9.096, 16.183], [6.752, 10.166, 22.03], [8.72, 1.284, 19.337], [10.4, 6.675, 12.488], [8.223, 5.765, 16.37], [7.885, 4.566, 12.89], [5.825, 9.617, 14.08], [8.239, 2.976, 18.482], [9.496, 3.254, 14.405], [6.109, 8.45, 14.812], [5.187, 4.216, 14.261], [10.065, 5.103, 19.842], [4.37, 4.895, 15.202], [2.872, 2.528, 18.609], [8.793, 5.657, 17.612], [0.853, 6.308, 13.423], [7.273, 8.958, 19.29], [4.557, 6.238, 15.079], [6.88, 10.448, 13.738], [8.107, 8.418, 18.307], [6.691, 6.316, 13.8], [4.62, 3.079, 13.699], [7.068, 6.461, 16.139], [4.555, 9.893, 13.777]]}, "run_times": ["melt and quench of 2 cells with the learned potential PET-MAD, 64 runs (165 atoms): 2,127 to 4,550 s each on 4 vCPUs (AMD EPYC, Intel Xeon).", "r²SCAN relaxation, 126 runs (165 atoms): 375 to 9,217 s each on 16 vCPUs (AMD EPYC, Intel Xeon).", "HSE06 single point, 3 runs (165 atoms): 893 to 955 s each on 16 vCPUs (Intel Xeon).", "r²SCAN relaxation, with no result as it passed its time limit: 21,604 s on 16 vCPUs (Intel Xeon)."]}